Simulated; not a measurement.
{"formula": "Fe3Rh4Ir2", "space_group": "C2/m", "property": "relaxed structure and formation energy", "method": {"name": "r²SCAN", "program": "dft", "known_error": "On magnetic metals in our tests, it missed measured formation enthalpies by 0.08 eV per atom and volumes by 2% on average. Its competing phases and elements may have used any of our builds. Put on one zero, their energies agreed within 0.13 meV per atom in nine of ten, but about one magnetic run in fifty ended in another state."}, "notes": ["A learned potential took the relaxation's first steps, and DFT finished it. No distortion of lower symmetry was looked for, except any that an order of spins or orbitals brings, so the crystal may be unstable against one.", "The values with spin–orbit coupling rest on a further run, with no atom moved and the spins started along c. All the others leave it out.", "The hull is built from a list of measured and predicted phases of these elements, in the same method. Most of those were relaxed by a learned potential and then loosely by DFT, which in a few left the potential's cell as it was.", "In our tests the cohesive energies of 22 transition metals missed by 0.4 eV per atom on average, and a compound carries its elements' errors in proportion.", "The states at the Fermi level are averaged over about 0.1 eV.", "A label such as Fe1 counts that element's sites, in the structure's order.", "The formation energy is relative to ferromagnetic bcc Fe, fcc Rh and fcc Ir.", "Our list of phases has no other structure of this formula, so none was compared.", "r²SCAN puts the magnetic metals Cr, Fe and Co too low in energy beside many of their compounds, so one that has been made can seem unstable, most of all where that element is among its competing phases. In our tests, the formation energies of CoSb, Co₂P, Zr₂Co, HfCo₂, FeGe, FeSi and Cr₃Si lay about 0.1 to 0.2 eV per atom above measured ones, but those of Pt's alloys with Cr or Fe (CrPt₃, FePt, FePt₃ and Fe₃Pt) lay about as far below.", "r²SCAN can give a metal moments that are too large, or that the real one lacks, and can choose the wrong order."], "structure": {"cell": {"a": 13.671, "b": 2.705, "c": 7.831, "beta": 123.39}, "sites": [["Fe", "2a", 0, 0, 0], ["Fe", "4i", 0.1131, 0, 0.6694], ["Rh", "4i", 0.2235, 0, 0.3338], ["Rh", "4i", 0.446, 0, 0.6602], ["Ir", "4i", 0.3358, 0, 0.0039]], "relaxed_in": "r²SCAN", "before_relaxation": {"source": "a calculated one from the Alexandria database", "space_group": "C2/m", "cell": {"a": 13.772, "b": 2.704, "c": 7.93, "beta": 124.04}, "sites": [["Fe", "2a", 0, 0, 0], ["Fe", "4i", 0.1115, 0, 0.6691], ["Rh", "4i", 0.224, 0, 0.3321], ["Rh", "4i", 0.4471, 0, 0.6629], ["Ir", "4i", 0.336, 0, 0.0051]]}}, "values": {"formation_energy_eV_per_atom": -0.082, "energy_above_hull_meV_per_atom": 84, "cohesive_energy_eV_per_atom": 5.64, "band_gap_eV": 0.0, "states_at_fermi_level_per_eV_per_atom": 0.93, "unenhanced_sommerfeld_coefficient_mJ_per_K2_per_mol_of_atoms": 2.2, "density_g_per_cm3": 13.24, "volume_Å3_per_atom": 13.43, "magnetic_order": "antiferromagnetic", "kind_of_order_is_decided_in_this_method": true, "net_moment_μB_per_formula_unit": 0.0, "formation_energy_with_spin_orbit_eV_per_atom": -0.085, "band_gap_with_spin_orbit_eV": 0.0, "states_at_fermi_level_with_spin_orbit_per_eV_per_atom": 0.95, "dimensions_of_bonding": 3, "is_polar": false, "nearest_neighbours_Å": {"Fe–Rh": 2.62, "Fe–Ir": 2.63}, "neighbours": {"Fe1": "4 Ir at 2.64 Å, 6 Rh (4 at 2.70 and 2 at 2.72 Å) and 2 Fe at 2.70 Å [cuboctahedron]", "Fe2": "6 Rh at 2.62 Å, 3 Ir (2 at 2.63 and 1 at 2.71 Å) and 3 Fe (2 at 2.70 and 1 at 2.75 Å) [cuboctahedron]", "Rh1": "3 Fe (2 at 2.62 and 1 at 2.72 Å), 7 Rh at 2.66 to 2.71 Å and 2 Ir at 2.67 Å [cuboctahedron]", "Rh2": "6 Fe (4 at 2.62 and 2 at 2.70 Å), 1 Ir at 2.68 Å and 5 Rh (1 at 2.69, 2 at 2.70 and 2 at 2.71 Å) [cuboctahedron]", "Ir": "5 Fe (2 at 2.63, 2 at 2.64 and 1 at 2.71 Å), 3 Rh (2 at 2.67 and 1 at 2.68 Å) and 4 Ir (2 at 2.68 and 2 at 2.70 Å) [cuboctahedron]"}, "lowest_mixture_of_other_formulas": [{"formula": "FeRh", "space_group": "Pm-3m", "share_of_atoms": 0.667, "formation_energy_eV_per_atom": -0.235, "structure_is_from": "the Materials Project"}, {"formula": "RhIr2", "space_group": "Immm", "share_of_atoms": 0.333, "formation_energy_eV_per_atom": -0.027, "structure_is_from": "Alexandria"}], "energy_above_that_mixture_meV_per_atom": 84}, "run_times": {"relaxation_and_ground_state": ["The learned potential PET-OMat, first guess at the structure, which DFT may not use (9 atoms): 7 s on 4 vCPUs (Intel Xeon).", "r²SCAN single point, 2 runs (9 atoms): 14 s (81 k-points, spin-polarised) and 15 s (375 k-points, light settings) on 4 vCPUs (AMD EPYC).", "r²SCAN single point, 20 runs (spin-polarised): from 9 s (9 atoms, 400 k-points, light settings) to 74 s (18 atoms, 432 k-points) on 16 vCPUs (AMD EPYC), summing to 7.6 min.", "r²SCAN relaxation, 4 runs (spin-polarised): from 29 s (9 atoms, 375 k-points, 7 steps) to 2.2 min (18 atoms, 432 k-points, 4 steps) on 16 vCPUs, summing to 3.9 min.", "r²SCAN single point with band energies (18 atoms, 432 k-points, bands at 261 k-points, spin-polarised): 85 s on 16 vCPUs (AMD EPYC).", "r²SCAN single point with density of states (18 atoms, 90 k-points, 720-point k-mesh for the density of states, spin-polarised): 48 s on 16 vCPUs (Intel Xeon).", "r²SCAN+SOC single point with density of states (18 atoms, 90 k-points, 720-point k-mesh for the density of states): 3.2 min on 16 vCPUs (AMD EPYC).", "Together these used 4.5 vCPU-hours."]}}